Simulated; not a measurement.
{"subject": "Segregation of Ru in place of W to the (114)[1-10] symmetric tilt boundary of WSi2 (C11b)", "series": ["Guests in place of W at the (114)[1-10] symmetric tilt boundary of WSi2 (C11b), in which the guest changes", "Ru in place of W at the grain boundaries of WSi2 (C11b), in which the boundary changes"], "method": "Plane-wave PAW r²SCAN, at a cutoff of 450 eV, with no spin–orbit coupling, zero-point energy or entropy. The periodic cell has 144 sites and one guest for every 0.82 nm² of the boundary, 9.1 Å from its images. Its size is fixed, and its second boundary, whose atoms are held, is 12.0 Å away. The learned potential PET-MAD proposed forms at the boundary from 37 starts. r²SCAN relaxed 5 of those forms, mostly the likeliest to be lowest. The perfect crystal, in a cell of 81 sites, was searched likewise. Throughout, the perfect crystal included, the guest replaces one W atom. It may prefer another sort of site, which isn't compared here. A guest beside a vacancy wasn't tried, and a large one may lie lower there. Relaxations ran to 0.015 eV/Å, looser than the program's default, on 4 k-points with a Gaussian smearing of 0.25 eV. Each energy is a single point on 29 k-points, at a smearing of 0.15 eV, with a search for lower electronic states, extrapolated to no smearing. In those the program solves a few k-points and interpolates to the rest, which isn't its default, and the search's trials take a coarser mesh. The other cells' meshes are about as dense. The other methods are such single points on r²SCAN's lowest structures, scaled to their own volume of WSi2: PBEsol (360 eV, lengths × 0.9988) and RPBE (360 eV, lengths × 1.011). Neighbours are an element's atoms up to 1.25 times as far as its nearest. A segregation energy is a form's energy less that of the guest's lowest form in the perfect crystal, so a negative one means that the boundary binds it. The perfect crystal's lowest form was also relaxed in r²SCAN in a cell of 432 sites. That changes its lowest energy by -0.08 eV in r²SCAN, -0.04 eV in PBEsol and -0.03 eV in RPBE, and the segregation energies count from there. Whether the guest would dissolve or precipitate isn't tested.", "known_errors": "In our tests on 6 cases in conducting compounds, twice the area moved the lowest segregation energy by 0.03 eV on average (3% of the mean size, and at most 0.05 eV), and the change in the work of separation by 0.02 eV on average (2% of the mean size, and at most 0.03 eV). Harder searches on other potentials found a form over 0.05 eV lower, in the bulk or at the boundary, in 1 of 20 random cases, and on the faces in 1 of 20. The wider cells were of NiAl, RuAl and TiN, the searches were in those, ZrN and TaN, and neither had a silicide or an antisite. In MoSi2 and WSi2 a defect's energy can converge slowly with the cell's size. So a weak binding's sign may differ at a lower coverage. ", "lab_check": "Too few measurements could be compared to pass or fail our segregation energies in conducting compounds. Against the only one, a loosely measured free energy in NiAl, r²SCAN bound the guest too strongly, by 438% of the measured size.", "clean_boundary": {"method": "r²SCAN", "crystal": "C11b", "disorientation_deg": 81.48, "energy_J_m2": 2.038, "excess_volume_A": 0.17, "work_of_separation_J_m2": 3.56, "roomiest_hole_radius_A": 2.04, "roomiest_hole_radius_in_the_bulk_A": 1.74, "repeat_in_coincidence_cells": 1, "found_by": "A search of 1,028 trials on interatomic potentials, ranked by the learned PET-MAD, varied the grains' slide, the boundary's number of atoms and its repeat, at the crystal's composition. r²SCAN relaxed the lowest candidates, and this is the lowest of those that ended soundly, or the simplest that ties with it. Another form lies within 3% of its energy."}, "in_the_perfect_crystal": [{"form": "in place of W", "r²SCAN": {"site_without_the_guest": {"neighbours": "10 Si at a mean 2.61 Å and 4 W at a mean 3.21 Å", "Voronoi_volume_A3": 13.4}, "guest_to_neighbours_A": {"Si": [2.62, 2.62, 2.62, 2.62, 2.62, 2.62, 2.62, 2.62, 2.62, 2.62], "W": [3.2, 3.2, 3.2, 3.2]}, "guest_Voronoi_volume_A3": 13.5, "largest_move_of_the_host_A": 0.01, "guest_Bader_charge_e": -0.66}}], "at_the_boundary": [{"form": "in place of W, 1.1 Å from the plane", "such_places_per_nm2": 3.68, "r²SCAN": {"site_without_the_guest": {"neighbours": "8 Si at a mean 2.55 Å and 5 W at a mean 3.31 Å", "Voronoi_volume_A3": 14.1}, "guest_to_neighbours_A": {"Si": [2.43, 2.43, 2.46, 2.46, 2.51, 2.54, 2.57, 2.75], "W": [3.06, 3.15, 3.19, 3.41]}, "guest_Voronoi_volume_A3": 13.6, "largest_move_of_the_host_A": 0.13, "guest_Bader_charge_e": -0.87, "segregation_energy_eV": -1.36}}, {"form": "in place of W, 2.1 Å from the plane (the roomiest site)", "such_places_per_nm2": 3.68, "r²SCAN": {"site_without_the_guest": {"neighbours": "9 Si at a mean 2.61 Å and 5 W at a mean 3.23 Å", "Voronoi_volume_A3": 14.2}, "guest_to_neighbours_A": {"Si": [2.45, 2.5, 2.54, 2.55, 2.55, 2.55, 2.61, 2.63, 2.74], "W": [3.02, 3.14, 3.18, 3.44, 3.74]}, "guest_Voronoi_volume_A3": 13.6, "largest_move_of_the_host_A": 0.19, "guest_Bader_charge_e": -0.77, "segregation_energy_eV": -0.87}}, {"form": "in place of W, 0.6 Å from the plane", "such_places_per_nm2": 3.68, "r²SCAN": {"site_without_the_guest": {"neighbours": "10 Si at a mean 2.64 Å and 4 W at a mean 3.33 Å", "Voronoi_volume_A3": 14.2}, "guest_to_neighbours_A": {"Si": [2.46, 2.47, 2.47, 2.5, 2.57, 2.58, 2.68, 2.76, 2.81, 2.89], "W": [3.09, 3.13, 3.45]}, "guest_Voronoi_volume_A3": 13.8, "largest_move_of_the_host_A": 0.08, "guest_Bader_charge_e": -0.71, "segregation_energy_eV": -0.87}}, {"form": "in place of W, 2.5 Å from the plane", "such_places_per_nm2": 3.68, "r²SCAN": {"site_without_the_guest": {"neighbours": "10 Si at a mean 2.64 Å and 4 W at a mean 3.21 Å", "Voronoi_volume_A3": 13.9}, "guest_to_neighbours_A": {"Si": [2.52, 2.56, 2.58, 2.58, 2.61, 2.62, 2.63, 2.65, 2.65], "W": [3.11, 3.11, 3.17, 3.31]}, "guest_Voronoi_volume_A3": 14.0, "largest_move_of_the_host_A": 0.18, "guest_Bader_charge_e": -0.61, "segregation_energy_eV": -0.65}}, {"form": "in place of W, 3.6 Å from the plane (the tightest site)", "such_places_per_nm2": 3.68, "r²SCAN": {"site_without_the_guest": {"neighbours": "10 Si at a mean 2.62 Å and 4 W at a mean 3.21 Å", "Voronoi_volume_A3": 13.5}, "guest_to_neighbours_A": {"Si": [2.57, 2.59, 2.6, 2.61, 2.62, 2.62, 2.63, 2.65, 2.67, 2.75], "W": [3.14, 3.17, 3.18, 3.22]}, "guest_Voronoi_volume_A3": 13.6, "largest_move_of_the_host_A": 0.07, "guest_Bader_charge_e": -0.62, "segregation_energy_eV": -0.29}}], "lowest_form": {"segregation_energy_eV": {"r²SCAN": -1.36, "PBEsol": -1.25, "RPBE": -1.21}, "agreement": "The methods agree on the sign. In r²SCAN, PBEsol and RPBE the boundary binds the guest. They span 0.15 eV, or 11% of the largest."}, "cohesion": {"method": "The cell is parted at the weakest cut that was found for the clean boundary (others may be as weak) by 13 Å of vacuum, with a dipole correction, and relaxed. The change in the work of separation is the guest's energy on the faces less that in its lowest form at the boundary (Rice and Wang's measure), so a positive one strengthens it and a negative one embrittles it. This is ideal brittle parting, with no plasticity, and it matters only as far as the guest gathers there. r²SCAN relaxed 2 of the potential's forms on the faces.", "lab_check": "Too few measurements could be compared to pass or fail our changes to cohesion in conducting compounds. r²SCAN had the right sign for 0 of 2 guests that mechanical tests find to strengthen NiAl's boundaries, or for 2 of 2 with the guest left where the cut finds it. No other compound was checked.", "with_the_guest_in_its_lowest_form_on_or_just_under_either_face": {"form": "in place of W, 1.2 Å beneath the outermost plane of a face that ends in Si, though open to the vacuum", "r²SCAN": {"site_without_the_guest": {"neighbours": "7 Si at a mean 2.56 Å and 2 W at a mean 3.10 Å"}, "guest_to_neighbours_A": {"Si": [2.37, 2.45, 2.45, 2.46, 2.47, 2.6, 2.6], "W": [3.08, 3.08]}, "largest_move_of_the_host_A": 0.14, "guest_Bader_charge_e": -0.85, "change_in_work_function_eV": 0.09, "segregation_energy_eV": -1.55}, "change_in_work_of_separation_eV_per_guest": {"r²SCAN": -0.19, "PBEsol": -0.26, "RPBE": -0.21}, "at_this_coverage": {"r²SCAN": {"J_m2": -0.04, "percent_of_the_clean_work": -1.0}}, "agreement": "The methods agree on the sign. In r²SCAN, PBEsol and RPBE it lowers the work of separation of the boundary. They span 0.07 eV, or 27% of the largest."}, "with_the_guest_left_where_that_cut_finds_it": "the same form"}, "structure": {"about": "The lowest form at the boundary, relaxed in r²SCAN, in Å, from the guest outwards. The boundary is normal to z.", "cell": [[6.813, -5.988, 0.0], [6.813, 5.988, 0.0], [0.0, 0.0, 24.01]], "atoms": "Ru 0.00 0.00 0.00; Si -1.20 -1.57 1.41; Si -0.42 2.33 0.56; Si 2.21 0.81 -0.71; Si -0.08 -0.85 -2.31; Si -0.06 1.72 -1.84; Si -2.31 0.82 -0.65; Si -0.08 -2.54 -0.39; Si 1.41 -0.57 2.29; W 2.17 -1.71 -1.31; W 1.76 1.92 1.77; W -2.36 -1.70 -1.30; W -0.77 0.18 3.31; Si -3.11 -0.55 2.29; Si 2.20 0.01 -3.25; Si 3.27 -1.63 1.46; W -2.87 1.96 1.84; Si -2.34 0.02 -3.25; Si 1.86 -3.52 0.55; Si -0.69 2.72 2.90; Si 2.19 3.46 -0.39; Si -2.35 3.47 -0.35; W -0.07 0.85 -4.25; W 2.19 2.56 -2.76; W -0.07 -3.43 -2.77; Si -2.66 -3.48 0.56; W -2.34 2.56 -2.75; W -0.53 -4.02 1.80; W -0.11 4.27 -1.29; W 4.51 0.06 0.18; Si -0.69 -2.36 3.81; W -4.53 0.03 0.16; Si 1.60 -3.25 2.91; Si 0.98 4.33 1.40; Si 1.54 1.03 4.28; Si 2.20 -2.57 -3.73; W 3.78 0.20 3.35; Si -0.07 -1.73 -4.76; Si 4.46 -0.83 -2.26; Si -0.07 3.43 -3.73; Si -2.34 -2.56 -3.73; Si 4.48 1.71 -1.81; Si -4.63 -0.83 -2.27; Si -4.60 1.70 -1.81; Si -0.06 -5.18 -0.66; W 1.55 -1.53 4.80; Si -2.94 -3.27 2.92; Si -3.01 1.04 4.29; Si 1.58 3.62 3.79; Si -0.73 1.88 5.31; W -2.99 -1.52 4.77; Si -0.73 -0.67 5.76; Si 3.85 -2.36 3.82; Si 2.20 1.69 -5.23; Si -2.34 1.69 -5.23; W 2.21 -0.87 -5.73; W 4.47 0.85 -4.26; W -2.33 -0.87 -5.73; W -5.32 0.19 3.31; W -4.61 0.85 -4.26; Si 5.96 -0.56 2.30; W -0.72 4.46 4.78; Si -0.74 -4.95 4.29; Si -0.06 0.00 -6.69; Si -0.07 2.55 -6.24; Si 4.47 -1.72 -4.75; Si -0.07 -4.30 -5.23; Si 3.81 1.88 5.31; Si -4.61 -1.72 -4.75; Si 1.54 -4.11 5.31; Si 1.54 0.18 6.78; Si 3.82 -0.67 5.77; W 1.53 2.75 6.26; W -0.74 -3.24 6.27; Si -3.01 0.18 6.77; Si 2.20 -3.44 -6.24; Si 6.74 0.01 -3.24; W -3.01 2.74 6.28; Si -2.34 -3.44 -6.24; W -0.08 -2.59 -7.22; W -0.06 5.12 -5.73; Si 1.54 -2.39 7.25; Si -5.27 -0.68 5.75; W -0.74 1.02 7.74; Si 4.48 0.00 -6.69; Si 2.22 0.84 -7.72; Si -2.33 0.84 -7.72; Si -4.61 0.00 -6.69; Si -0.73 3.59 7.25; Si -3.01 -2.39 7.25; W 2.19 3.40 -7.22; W -2.35 3.40 -7.22; Si -0.74 -1.55 8.27; Si 2.16 -1.75 -8.20; W 3.81 1.02 7.75; Si -2.38 -1.74 -8.20; W -0.01 1.69 -8.68; Si 1.54 1.86 8.75; Si 6.08 0.18 6.77; Si -0.13 -0.84 -9.09; Si -0.11 4.24 -8.20; Si 3.80 -1.55 8.27; Si -0.06 -5.15 -7.72; W 1.53 -0.69 9.24; W -5.28 1.02 7.74; Si -3.01 1.86 8.75; Si 1.53 4.44 8.27; Si -0.73 -4.13 8.75; W -3.01 -0.69 9.24; W 4.53 1.69 -8.68; W -4.55 1.69 -8.68; Si -0.73 2.70 9.73; Si 4.41 -0.84 -9.09; Si -0.76 0.17 10.19; Si -2.21 2.44 -9.71; Si -4.67 -0.84 -9.09; Si 2.33 2.44 -9.71; Si 0.06 -3.55 -9.71; Si 1.54 -3.29 9.73; W 2.01 -0.07 -10.20; W -2.53 -0.07 -10.20; W -0.74 5.30 9.24; Si -3.00 -3.28 9.73; Si 3.78 0.17 10.19; W -0.71 -2.41 10.71; Si -1.82 -2.48 -10.58; Si 0.45 3.50 -10.58; Si 2.72 -2.48 -10.58; W 1.56 3.58 10.71; Si -0.40 -0.58 -11.45; Si 1.50 1.05 11.34; Si -5.30 0.17 10.19; W 3.84 -2.41 10.71; Si -3.04 1.05 11.34; Si 1.54 -1.59 11.62; W -0.83 1.83 -11.85; Si -3.00 -1.59 11.62; W 6.55 -0.07 -10.20; Si 4.15 -0.58 -11.45; Si -0.77 -4.94 11.34; Si -0.73 4.39 11.62; Si -4.94 -0.58 -11.45; W 3.72 1.83 -11.85; W 1.45 -4.15 -11.85"}, "run_times": ["relaxations with the learned potential PET-MAD, which propose the guest's sites, 3 runs (81 to 144 atoms): 74 to 364 s each on 16 vCPUs (AMD EPYC).", "r²SCAN relaxation, 14 runs (81 to 144 atoms): 44 to 714 s each on 8 vCPUs (AMD EPYC, Intel Xeon).", "r²SCAN single point, with a search for lower electronic states, in the DFT code, 4 runs (81 atoms): 234 to 1,180 s each on 8 vCPUs (AMD EPYC, Intel Xeon).", "PBEsol stresses of the perfect crystal, for its lattice, in the DFT code (3 atoms): 22 s on 16 vCPUs (AMD EPYC).", "PBEsol single point, with a search for lower electronic states, in the DFT code, 4 runs (81 atoms): 102 to 267 s each on 8 vCPUs (AMD EPYC, Intel Xeon).", "RPBE stresses of the perfect crystal, for its lattice, in the DFT code (3 atoms): 25 s on 16 vCPUs (AMD EPYC).", "RPBE single point, with a search for lower electronic states, in the DFT code, 4 runs (81 atoms): 116 to 397 s each on 8 vCPUs (AMD EPYC, Intel Xeon, Intel Xeon Platinum 8259CL).", "r²SCAN single point, with a search for lower electronic states, in the DFT code, 9 runs (144 atoms): 391 to 2,228 s each on 16 vCPUs (AMD EPYC, AMD EPYC 9755, Intel Xeon).", "PBEsol single point, with a search for lower electronic states, in the DFT code, 3 runs (144 atoms): 137 to 485 s each on 16 vCPUs (AMD EPYC, Intel Xeon).", "RPBE single point, with a search for lower electronic states, in the DFT code, 2 runs (144 atoms): 179 to 600 s each on 16 vCPUs (AMD EPYC, Intel Xeon).", "PBEsol single point, with a search for lower electronic states, in the DFT code, 3 runs (144 to 432 atoms): 23 to 33 s each on one H100.", "RPBE single point, with a search for lower electronic states, in the DFT code, 4 runs (144 to 432 atoms): 23 to 37 s each on one H100.", "r²SCAN relaxation (432 atoms): 25 s on one H100.", "r²SCAN single point, with a search for lower electronic states, in the DFT code, 2 runs (432 atoms): 64 to 113 s each on one H100."]}